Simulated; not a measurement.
{"formula": "RhBi3", "space_group": "Pnma", "property": "surface energy and work function", "of": {"face": "(0 0 1)", "termination": "Bi, with Bi at 0.61 Å and Bi at 1.03 Å beneath it as cut"}, "method": {"name": "r²SCAN+rVV10 on a slab", "program": "dft", "known_error": "In our r²SCAN tests, work functions were 0.2 eV too low on average and up to 0.7 (37 faces of 16 crystals), and five elements' mean surface energies within 21% of measurement; compounds' are untested."}, "notes": ["The surface stress is rough: in our test on one face of a metal, it went from 0.8 to 1.9 N/m with the mesh and the thickness.", "Layers, chains or molecules can stay where the learned potential left them, with forces under the limit, so the outer atoms' moves are unsure.", "The cut breaks no bond between nearest neighbours.", "The slab is bare and stoichiometric. A learned potential (PET-OMat) chose its cut and starting positions, from which r²SCAN+rVV10 relaxed it. A reconstruction may have been missed, and no other thickness was tried.", "The values leave out spin–orbit coupling."], "values": {"surface_energy_J_per_m2": 0.39, "cleavage_energy_meV_per_A2": 49.1, "work_function_eV": 3.94, "tensile_surface_stress_averaged_over_directions_N_per_m": 0.5, "outer_atoms_move_out_from_slab_middle_A": {"Bi": -0.01}}, "structure": {"cell": {"a": 8.808, "b": 4.345, "c": 11.266}, "sites": [["Rh", "4c", 0.1045, 0.25, 0.0171], ["Bi", "4c", 0.3126, 0.25, 0.38], ["Bi", "4c", 0.398, 0.25, 0.6747], ["Bi", "4c", 0.4083, 0.25, 0.0829]], "relaxed_in": "r²SCAN+rVV10", "starting_structure": "a calculated one from the Materials Project", "slab": {"atoms": 16, "thickness_A": 11.3, "surface_cell": {"a": 4.35, "b": 8.81, "gamma": 90.0}}}, "ground_state": {"method": "r²SCAN+rVV10", "program": "dft", "energy_above_hull_meV_per_atom": 41, "magnetic_order": "none"}, "notes_on_the_results": {"notes": ["The remaining notes are on the crystal's structure and ground state.", "Another structure of this formula, one built by analogy with a form of RhSb₃, in space group Im-3, lies 41 meV per atom below the crystal."]}, "run_times": {"this_property": ["The learned potential PET-OMat, first guess at the structure, which DFT may not use (16 atoms): 14 s on 4 vCPUs (Intel Xeon).", "The learned potential PET-OMat, screening and relaxations of candidate slabs, 3 runs (at most 112 atoms): from 69 s (1 face) to 5.5 min (14 faces) on 16 vCPUs (AMD EPYC), summing to 8.2 min.", "r²SCAN+rVV10 relaxation in a fixed cell, 4 runs (cell with vacuum): from 40 s (16 atoms, 45 k-points, 5 steps) to 5.4 min (64 atoms, 15 k-points, 7 steps) on 16 vCPUs, summing to 11 min.", "r²SCAN+rVV10 single point, 7 runs: from 26 s (16 atoms, 91 k-points, cell with vacuum) to 4.0 min (64 atoms, 28 k-points, cell with vacuum) on 16 vCPUs, summing to 9.1 min.", "Together these used 7.5 vCPU-hours.", "These runs were for 4 cuts of its faces together."]}}